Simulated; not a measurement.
{"formula": "Au4SnP10", "space_group": "R3m", "property": "band gap", "method": {"name": "HSE06, without phonons or spin–orbit coupling, but for the values that name the coupling", "program": "dft", "known_error": "In our tests HSE06 closed several narrow gaps, of up to 0.3 eV, and an optical one of 0.75 eV. A zero can also be false where the real crystal has a lower symmetry."}, "structure": {"cell": {"a": 7.433, "c": 18.408}, "sites": [["Au", "3a", 0, 0, 0], ["Au", "9b", 0.143, 0.857, 0.4637], ["Sn", "3a", 0, 0, 0.58], ["P", "3a", 0, 0, 0.1301], ["P", "9b", 0.1575, 0.8425, 0.3315], ["P", "9b", 0.1734, 0.8266, 0.8351], ["P", "9b", 0.1739, 0.8261, 0.9541]], "relaxed_in": "r²SCAN", "starting_structure": "a calculated one, made by putting other elements into a structure from the Materials Project or the Crystallography Open Database and relaxing it with the learned potential PET-OMat"}, "values": {"band_gap_eV": 0.0, "band_gap_with_spin_orbit_eV": 0.0}, "ground_state": {"method": "r²SCAN", "program": "dft", "energy_above_hull_meV_per_atom": 1, "band_gap_eV": 0.0, "band_gap_with_spin_orbit_eV": 0.0, "magnetic_order": "none"}, "notes_on_the_results": {"notes": ["The valence and conduction bands overlap, by at least 0.35 eV.", "When HSE06 is made self-consistent with spin–orbit coupling, any gap is still under 0.05 eV."]}, "run_times": {"this_property": ["HSE06 single point with band energies (15 atoms, 4×4×4 k-mesh, bands at 2 k-points): 89 s on 16 vCPUs (AMD EPYC).", "HSE06+SOC single point (15 atoms, 4×4×4 k-mesh): 10 min on 16 vCPUs (AMD EPYC).", "Together these used 3.1 vCPU-hours."]}}